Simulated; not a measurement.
{"formula": "K2PtNp3O12", "space_group": "R-3m", "property": "orbital make-up of the electronic states", "method": {"name": "r²SCAN+U (U = 1 eV on Np), with Löwdin's projections of the states", "program": "dft", "known_error": "We haven't tested it with a U on an f shell, and without a U another choice of orbitals often changes a share by 10 to 60% of itself, and typically moves a centre by 0.1 eV, or by 0.3 for an early metal's d and 0.7 for a metal's p."}, "notes": ["The DFT code projects the states on free atoms' orbitals, made orthogonal by Löwdin's method, and our own script averages over energy, so counts and shares are approximate.", "A shell's centre is the mean energy of the middle 80% of its filled states, over all its element's atoms, and its marks are the means around their 10% and 90% points. Its count includes its share of the bonds, so a formally empty shell has one too.", "What a shell has below the lowest energy that is counted, as in the 2s bands of N, O and F, is left out, so its count can be short.", "Energies are from the valence-band top, and states are counted down to −12 eV, or −17 for K 3p. A shell may have gaps between its marks, so its centre is a mean and needn't be a level. Weight in a distant band can pull a mark far out, and the centre too.", "The U lowers the filled states of the shell that it acts on and raises the empty ones, so these figures depend on its size.", "In reality the 5f states of Np are much changed by spin–orbit coupling and by correlation, which are left out, so their figures are only a rough guide.", "The shares of the highest filled and the lowest empty state are means over any states that are degenerate with them. Those within 0.3 eV can differ, since a flatter band nearby can outweigh that state.", "The rest of the states lies in shells that aren't named, such as most elements' outer s, or in no orbital, as between the atoms. Most metals' empty p shells aren't projected on, so their neighbours' counts and shares take in part of that weight.", "The d shell of Np is wide enough to take in part of the neighbours' states, so its weight in the filled states can be too high.", "These states are calculated without spin–orbit coupling, which would split Pt 5d.", "The remaining notes are on the crystal's structure and ground state.", "The ground state's moments on neptunium are the spins alone, without the orbital moments that spin–orbit coupling brings. The real moments on neptunium, and their order, may be quite different, or they may vanish.", "With spin–orbit coupling a gap in r²SCAN+U is usually too narrow, so it needn't be nearer the real one than the gap without.", "r²SCAN+U can choose the wrong magnetic order, or give one to a crystal that really has none."], "caution": "The crystal's structure or ground state is in some doubt; see the notes after the results.", "structure": {"cell": {"a": 7.805, "c": 17.734}, "sites": [["K", "6c", 0, 0, 0.3498], ["Pt", "3a", 0, 0, 0], ["Np", "9d", 0.5, 0, 0.5], ["O", "18h", 0.1239, 0.8761, 0.9406], ["O", "18h", 0.1257, 0.8743, 0.1957]], "relaxed_in": "r²SCAN+U (U = 1 eV on Np)", "starting_structure": "a calculated one from the Alexandria database"}, "values": {"filled_shells": {"K 3p": {"electrons_per_atom": 6.0, "centre_eV": -12.95, "lower_mark_eV": -13.0, "upper_mark_eV": -12.9}, "Pt 5d": {"electrons_per_atom": 7.4, "centre_eV": -3.74, "lower_mark_eV": -6.2, "upper_mark_eV": -0.4}, "Np 6d": {"electrons_per_atom": 1.6, "centre_eV": -3.72, "lower_mark_eV": -5.4, "upper_mark_eV": -2.0}, "Np 5f": {"electrons_per_atom": 3.5, "centre_eV": -1.91, "lower_mark_eV": -3.6, "upper_mark_eV": -0.8}, "O 2p": {"electrons_per_atom": 4.6, "centre_eV": -2.74, "lower_mark_eV": -5.1, "upper_mark_eV": -0.9}}, "shares_within_0.3_eV_of_the_valence_band_top_percent": {"O 2p": 55, "Pt 5d": 31, "Np 5f": 8, "Np 6d": 2, "the rest": 4}, "shares_within_0.3_eV_of_the_conduction_band_bottom_percent": {"Np 5f": 79, "Pt 5d": 9, "O 2p": 7, "Np 6d": 1, "the rest": 5}, "shares_of_the_highest_filled_state_percent": {"O 2p": 59, "Pt 5d": 25, "Np 5f": 10, "the rest": 6}, "shares_of_the_lowest_empty_state_percent": {"Np 5f": 77, "Pt 5d": 13, "O 2p": 4, "the rest": 5}, "other_spins_edge_below_the_valence_band_top_eV": 0.02, "other_spins_edge_above_the_conduction_band_bottom_eV": 0.08, "top_and_bottom_have_opposite_spins": true}, "ground_state": {"method": "r²SCAN+U", "program": "dft", "energy_above_hull_meV_per_atom": 75, "magnetic_order": "ferrimagnetic", "kind_of_order_is_decided_in_this_method": false}, "notes_on_the_results": {"notes": ["The highest energy at which K 3p holds most of the states is −12.93 eV, and the next band begins 6.10 eV above that.", "The remaining notes are on the crystal's structure and ground state.", "The magnetic order is undecided, since the lowest states are too close to rank with confidence.", "The gap depends on the order: in r²SCAN+U and on the same k-points, another state, with opposed spins and no net moment, has a gap that is 0.08 eV wider.", "The electrons with a U may settle in several states, and this is the lowest that a search found in this cell."]}, "run_times": {"this_property": ["r²SCAN+U single point with density of states (18 atoms, 4×4×4 k-mesh, 9×9×9 k-mesh for the density of states, spin-polarised): 2.9 min on 16 vCPUs (Intel Xeon)."]}}